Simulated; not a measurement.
{"film": "porous organosilicate glass (SiCOH) with two methyl groups to three Si", "guest": "Cr", "method": "Plane-wave PAW DFT in our DFT code, at Γ, in fixed periodic cells with one added atom of the guest. Many starts were proposed by a learned potential, and r²SCAN found every structure here, with a cutoff of 330 eV, coarse grids and a held total spin. Energies are single points at those structures, with a free spin and the program's search for lower electronic states, in r²SCAN, r²SCAN+rVV10 and PBEsol at 570 eV, and in HSE06 and DD-PBE0 at 510 eV. (The cutoffs are smooth, and the program's warnings quote their upper ends, 10% higher.) Another method may prefer another site, spin or path than r²SCAN's. DD-PBE0 is PBE0 with 1/ε∞ of exact exchange, here 0.54. A full shell with a wide gap was tested for a magnetic state only in r²SCAN. There is no spin–orbit coupling, and no thermal or zero-point term. A cell's highest filled and lowest empty Kohn–Sham levels are given where they lie at the guest, shifted for its images, which can put them outside the gap.", "cells": "The film is modelled by 5 periodic cells, with no surface, which were chosen from 12 for a low energy and a wide gap. Each was built from chosen groups, with no dangling bond, by Wooten, Winer and Weaire's bond switching on our own rough springs, at a chosen 1.12 g/cm³ and around a pore about 1 nm wide, so its chemistry is assumed, and a deposited film has more defects. The learned potential PET-MAD-S 1.6 then relaxed each, with or without a brief anneal, and kept whichever of 50 or more local disturbances lowered it, and r²SCAN+rVV10 relaxed it to zero stress. This record uses 3 of them.", "check_against_measurements": "We found no measured energy of solution or charge level to check these against. Ten ions' bonds in silica, two silicate glasses and As₂Se₃ were a mean of 3.7% from those in X-ray absorption, and mostly too long, which missed our mark of 3%. The measured ions have compensating charges nearby, which these lack, and six are in a glass of another composition.", "known_errors": "Cells scatter by a median 0.14 eV, and in 10 trials another seed's first search moved the stablest energy by a mean of 0.15 eV (each about 6% of a typical one), and at worst by 0.65 eV. In cells four times as large, 9 energies at charge +1 moved by a mean of 0.02 eV (about 1%), 16 at +2 by 0.10 eV (2%), and 10 at higher charges by 0.25 eV (5%), and at worst by 0.53 eV. About a tenth of charged sites have a potential that is centred away from the guest, and can be further off. VASP's r²SCAN, at the same structures, differed from 21 energies of solution by a mean of 0.04 eV (1.5%). A search twice as hard found a site over 0.1 eV lower for 16 of 81 charges, and ended that much higher for 3. Real films have rarer and deeper sites, and other defects, than a few small cells do, and their density may differ.", "film_alone": {"atoms_in_a_cell": {"Si": 27, "C": 18, "O": 45, "H": 54}, "density_g_per_cm3": 1.29, "r²SCAN_permittivity_at_Γ_as_a_median_of_three_cells": {"static": 2.59, "optical": 1.85}, "gap_at_Γ_eV": {"r²SCAN": 6.39, "r²SCAN+rVV10": 6.26, "PBEsol": 5.65, "HSE06": 7.02, "DD-PBE0": 10.24}}, "definitions": "An energy of solution is that of moving one atom from its own crystal (antiferromagnetic bcc Cr, relaxed in each semilocal method on a dense mesh), or from the vacuum, to the lowest site found in a cell. Any electrons go to or from the middle of that method's gap. A real contact sets another Fermi level, and each eV higher adds the charge × 1 eV, so a negative energy needn't mean that the metal dissolves. A charge is the whole cell's, and needn't be the guest's oxidation state. Its images are corrected by Kumagai and Oba's scheme. Charges from 0 to +2 were tried. A learned potential relaxed over 100 starts in a cell, in its voids and its bonds, and at each charge r²SCAN relaxed the lowest few and some others. The guest replaces no atom, so a slow reaction with the film could end lower. A charge has values only if r²SCAN leaves no loose electron, hole or spin in the film in at least half of the cells, though the film's own bonds may take up or give a pair of electrons. A level under 0 or over the gap lies in a band. Two of the film's atoms count as bonded up to 0.33 Å over their covalent radii's sum, unless both are Si, Ge, B or P and they share two or more N, O or C neighbours. A bond is listed as broken or made only if their distance also changes by over 0.5 Å, and a metal's contacts with metals, Si or Ge aren't listed.", "stablest_charge_at_mid-gap": {"r²SCAN": "+1", "r²SCAN+rVV10": "+1", "PBEsol": "+1", "HSE06": "+1", "DD-PBE0": "+1"}, "its_mean_energy_of_solution_eV": {"from_its_crystal": {"r²SCAN": 2.08, "r²SCAN+rVV10": 2.05, "PBEsol": 3.1}, "from_the_free_atom": {"r²SCAN": -1.41, "r²SCAN+rVV10": -1.69, "PBEsol": -1.64, "HSE06": -1.61, "DD-PBE0": -2.18}}, "references'_moments_μB": {"the_free_atom": 6.0, "an_atom_of_its_crystal": {"r²SCAN": 2.4, "r²SCAN+rVV10": 2.4, "PBEsol": 0.0}}, "mean_charge_levels_over_the_valence_edge_eV": {"r²SCAN": {"+2/+1": 1.75, "+1/0": 3.83}, "r²SCAN+rVV10": {"+2/+1": 1.81, "+1/0": 3.78}, "PBEsol": {"+2/+1": 1.65, "+1/0": 3.35}, "HSE06": {"+2/+1": 2.45, "+1/0": 4.76}, "DD-PBE0": {"+2/+1": 4.7, "+1/0": 7.01}}, "methods_agree_on": {"the_stablest_charge": true, "the_sign_from_its_crystal": true, "the_sign_from_the_free_atom": true}, "by_charge": {"0": {"mean_from_its_crystal_eV": {"r²SCAN": 2.71, "r²SCAN+rVV10": 2.7, "PBEsol": 3.62}, "mean_from_the_free_atom_eV": {"r²SCAN": -0.78, "r²SCAN+rVV10": -1.05, "PBEsol": -1.12, "HSE06": -0.37, "DD-PBE0": -0.28}, "r²SCAN_lowest_sites": {"cell 1": {"from_its_crystal_eV": 2.68, "film's_bonds_changed": {"broken": {"C–H": 1}}, "neighbours_Å": "H 1.66, C 2.11, O 2.24, O 2.31", "guest's_Bader_charge_e": 1.12, "cell's_moment_μB": 4.0, "guest's_Hirshfeld_moment_μB": 3.83, "highest_filled_level": {"over_the_film's_valence_edge_eV": 3.66, "share_on_the_guest": 0.86}, "atoms_within_3.6_Å_of_the_guest_xyz": "H 0.11 -0.87 -1.41; C -1.92 0.82 -0.34; O 2.22 -0.15 0.27; O 0.19 0.97 2.09; O 1.55 1.83 -1.19; H -2.56 0.64 0.54; H -2.40 0.36 -1.21; Si 2.82 1.22 -0.41; Si -1.63 2.59 -0.52; O 1.64 -1.20 2.52; O -0.81 3.08 0.84; Si 2.72 -1.33 1.32; H -1.82 -1.24 -2.53; Si 0.92 0.05 3.25; Si -0.57 2.44 2.29; O -0.70 2.98 -1.82"}, "cell 2": {"from_its_crystal_eV": 2.81, "film's_bonds_changed": {"broken": {"C–H": 1}}, "neighbours_Å": "H 1.65, C 2.10, O 2.18, O 2.61", "guest's_Bader_charge_e": 1.1, "cell's_moment_μB": 4.0, "guest's_Hirshfeld_moment_μB": 3.86, "highest_filled_level": {"over_the_film's_valence_edge_eV": 3.21, "share_on_the_guest": 0.88}, "lowest_empty_level": {"over_the_film's_valence_edge_eV": 6.1, "share_on_the_guest": 0.52}, "atoms_within_3.6_Å_of_the_guest_xyz": "H 0.62 -0.86 -1.27; C -1.91 0.35 -0.80; O 1.95 -0.08 0.97; O -1.47 1.33 1.69; H -1.84 1.26 -1.41; H -2.32 -0.46 -1.40; Si -2.69 0.61 0.79; H 2.00 1.02 -1.94; O 0.41 -1.22 2.68; Si 1.89 -0.58 2.54; Si 3.27 0.36 0.03; C 2.69 1.52 -1.27; H 2.19 2.39 -0.84; H -0.11 1.01 -3.26; O -3.00 -0.81 1.54"}, "cell 3": {"from_its_crystal_eV": 2.63, "film's_bonds_changed": {"broken": {"C–H": 1}}, "neighbours_Å": "H 1.68, C 2.09, O 2.10, O 2.17", "guest's_Bader_charge_e": 1.19, "cell's_moment_μB": 4.0, "guest's_Hirshfeld_moment_μB": 3.75, "highest_filled_level": {"over_the_film's_valence_edge_eV": 2.97, "share_on_the_guest": 0.84}, "lowest_empty_level": {"over_the_film's_valence_edge_eV": 6.11, "share_on_the_guest": 0.55}, "atoms_within_3.6_Å_of_the_guest_xyz": "H 0.82 -0.32 -1.42; C 0.45 2.04 0.03; O 0.30 -2.08 -0.04; O -1.10 -0.10 1.87; H 0.59 2.34 1.08; H -0.35 2.67 -0.39; Si 1.36 -2.15 -1.40; O -3.00 0.43 0.19; Si 1.97 2.23 -0.95; Si -0.19 -0.80 3.06; Si -2.64 0.54 1.77; O 3.08 1.10 -0.55; Si 0.01 -3.14 1.19; O 1.19 0.01 3.15; H -1.06 1.43 -2.91; O 2.85 -1.55 -1.06; O 3.04 -0.71 1.40; O 0.07 -2.33 2.59; Si 3.49 -0.40 -0.13"}}}, "+1": {"mean_from_its_crystal_eV": {"r²SCAN": 2.08, "r²SCAN+rVV10": 2.05, "PBEsol": 3.1}, "mean_from_the_free_atom_eV": {"r²SCAN": -1.41, "r²SCAN+rVV10": -1.69, "PBEsol": -1.64, "HSE06": -1.61, "DD-PBE0": -2.18}, "r²SCAN_lowest_sites": {"cell 1": {"from_its_crystal_eV": 1.94, "charge_correction_in_that_eV": 0.51, "film's_bonds_changed": "none", "neighbours_Å": "O 2.06, O 2.07", "guest's_Bader_charge_e": 0.89, "cell's_moment_μB": 5.0, "guest's_Hirshfeld_moment_μB": 4.59, "highest_filled_level": {"over_the_film's_valence_edge_eV": 1.78, "share_on_the_guest": 0.82}, "atoms_within_3.6_Å_of_the_guest_xyz": "O -0.29 -1.22 1.63; O 0.39 1.02 -1.76; O 1.09 -2.51 -0.14; H 2.57 1.17 0.48; H -2.52 -0.23 -1.56; Si 0.39 -2.71 1.31; Si -0.59 0.38 -2.97; Si 1.67 2.09 -1.65; Si -1.16 -0.66 2.97; C 2.93 1.33 -0.54; O -0.58 0.82 3.19; O -0.07 -1.13 -3.20; C -2.34 0.41 -2.43; H 3.27 0.37 -0.93"}, "cell 2": {"from_its_crystal_eV": 2.07, "charge_correction_in_that_eV": 0.51, "film's_bonds_changed": "none", "neighbours_Å": "O 2.10, O 2.12, O 2.63", "guest's_Bader_charge_e": 0.89, "cell's_moment_μB": 5.0, "guest's_Hirshfeld_moment_μB": 4.61, "highest_filled_level": {"over_the_film's_valence_edge_eV": 2.0, "share_on_the_guest": 0.83}, "lowest_empty_level": {"over_the_film's_valence_edge_eV": 4.72, "share_on_the_guest": 0.44}, "atoms_within_3.6_Å_of_the_guest_xyz": "O -1.44 1.35 0.73; O 1.73 -1.21 -0.18; O 1.01 2.32 -0.75; O 0.10 0.93 2.74; Si 2.66 -0.56 1.05; O 2.65 1.03 0.80; Si -1.17 1.82 2.32; Si -2.39 2.06 -0.43; O 1.92 -0.90 2.44; H 0.30 -1.62 -2.82; H -0.37 -2.83 -1.72; Si 2.02 -2.46 -1.28; O -3.14 0.87 -1.16; Si 2.50 2.41 -0.05; C 0.51 -2.56 -2.32; O -1.44 2.83 -1.47"}, "cell 3": {"from_its_crystal_eV": 2.22, "charge_correction_in_that_eV": 0.5, "film's_bonds_changed": "none", "neighbours_Å": "O 2.07, O 2.09", "guest's_Bader_charge_e": 0.89, "cell's_moment_μB": 5.0, "guest's_Hirshfeld_moment_μB": 4.59, "highest_filled_level": {"over_the_film's_valence_edge_eV": 1.65, "share_on_the_guest": 0.8}, "atoms_within_3.6_Å_of_the_guest_xyz": "O 1.61 -1.05 0.77; O -1.84 0.92 -0.37; O -2.11 -0.90 1.39; H 0.74 2.53 1.07; Si -2.65 0.58 1.04; H 1.73 -0.85 -2.36; H 2.55 0.62 -1.77; Si 1.31 -2.00 2.13; O -0.20 -2.53 1.97; Si 2.95 -1.27 -0.26; C 2.63 -0.46 -1.87; Si -2.09 1.91 -1.71; O -2.17 1.66 2.13; O -1.62 0.98 -2.94; H -0.01 3.20 -1.51"}}}, "+2": {"mean_from_its_crystal_eV": {"r²SCAN": 3.52, "r²SCAN+rVV10": 3.37, "PBEsol": 4.28}, "mean_from_the_free_atom_eV": {"r²SCAN": 0.03, "r²SCAN+rVV10": -0.37, "PBEsol": -0.47, "HSE06": -0.56, "DD-PBE0": -1.76}, "r²SCAN_lowest_sites": {"cell 1": {"from_its_crystal_eV": 3.42, "charge_correction_in_that_eV": 2.04, "film's_bonds_changed": "none", "neighbours_Å": "O 2.01, O 2.03, O 2.07, O 2.12", "guest's_Bader_charge_e": 1.48, "cell's_moment_μB": 4.0, "guest's_Hirshfeld_moment_μB": 3.68, "highest_filled_level": {"over_the_film's_valence_edge_eV": -1.61, "share_on_the_guest": 0.85}, "lowest_empty_level": {"over_the_film's_valence_edge_eV": 1.05, "share_on_the_guest": 0.76}, "atoms_within_3.6_Å_of_the_guest_xyz": "O 0.89 1.42 -1.11; O -1.26 -1.40 0.77; O 1.51 0.02 1.43; O -0.88 -1.00 -1.66; Si -2.05 -1.77 -0.69; H -1.75 2.22 0.31; Si 0.46 -1.70 -2.42; Si 2.17 0.70 -1.94; O 1.07 -2.56 -1.20; O 3.00 0.02 -0.72; Si 2.94 -0.60 0.77; C -1.64 2.57 -0.72; H -2.12 1.86 -1.39; Si 0.10 2.93 -1.18; O 1.44 -0.48 -2.81; Si 1.02 0.07 3.05; O -0.22 -0.97 3.10; Si -1.12 -2.04 2.31; O -3.35 -0.86 -0.81"}, "cell 2": {"from_its_crystal_eV": 3.3, "charge_correction_in_that_eV": 2.04, "film's_bonds_changed": "none", "neighbours_Å": "O 2.07, O 2.09, O 2.10, O 2.11", "guest's_Bader_charge_e": 1.5, "cell's_moment_μB": 4.0, "guest's_Hirshfeld_moment_μB": 3.68, "highest_filled_level": {"over_the_film's_valence_edge_eV": -1.28, "share_on_the_guest": 0.85}, "lowest_empty_level": {"over_the_film's_valence_edge_eV": 1.05, "share_on_the_guest": 0.78}, "atoms_within_3.6_Å_of_the_guest_xyz": "O 1.78 0.62 -0.86; O -1.35 -1.27 0.96; O 0.33 1.30 1.61; O -0.63 -0.56 -1.93; O -1.84 1.55 -1.26; Si -1.05 0.95 -2.53; Si -0.35 -2.19 2.01; O 0.44 -1.00 2.79; Si 1.47 2.10 -1.58; O 0.87 2.96 -0.35; O 2.50 -1.81 -0.45; O 0.67 -2.95 1.01; Si 0.13 0.57 3.14; O 0.32 1.79 -2.67; Si 0.89 2.88 1.28; Si 3.03 -0.49 -1.21; O 0.41 -2.90 -1.63; Si -0.73 -2.16 -2.50; Si 1.46 -3.05 -0.39; Si -3.04 -1.31 0.87; O -3.45 0.01 0.08"}, "cell 3": {"from_its_crystal_eV": 3.83, "charge_correction_in_that_eV": 2.03, "film's_bonds_changed": "none", "neighbours_Å": "O 2.03, O 2.04, O 2.05, O 2.06", "guest's_Bader_charge_e": 1.47, "cell's_moment_μB": 4.0, "guest's_Hirshfeld_moment_μB": 3.68, "highest_filled_level": {"over_the_film's_valence_edge_eV": -1.44, "share_on_the_guest": 0.85}, "lowest_empty_level": {"over_the_film's_valence_edge_eV": 1.2, "share_on_the_guest": 0.75}, "atoms_within_3.6_Å_of_the_guest_xyz": "O 1.82 -0.17 0.87; O 1.30 0.87 -1.31; O -1.33 -0.96 1.23; O -1.04 0.33 -1.75; O -1.38 1.51 1.69; Si 0.37 0.48 -2.66; Si 2.66 0.69 -0.32; Si -2.45 0.29 1.41; O -3.01 0.50 -0.09; O 0.77 -2.29 1.90; Si -2.60 1.01 -1.58; Si -0.83 -2.34 2.07; Si 2.10 -1.37 2.05; H 0.74 -1.95 -2.73"}}}}, "doubts": ["The cells are too small for a higher charge, which may be stabler."], "run_times": ["the guest's starting places, by geometry alone, 3 runs: 14 to 18 s each on 4 vCPUs (AMD EPYC 9755).", "relaxations with a learned potential, and not DFT, 18 runs (145 atoms): 6 to 31 s each on one shared H100.", "relaxations at each charge, in r²SCAN at the searches' cutoff, in our DFT code, 3 runs (145 atoms): 215 to 260 s each on one H100.", "single points in r²SCAN, then r²SCAN+rVV10, then PBEsol, with the search for lower states, in our DFT code, 12 runs (144 to 145 atoms): 53 to 373 s each on 8 vCPUs (AMD EPYC, AMD EPYC 9755).", "single points in HSE06, then DD-PBE0, with the search for lower states, in our DFT code, 3 runs (144 atoms): 16 to 21 s each on one H200.", "single points in HSE06, then DD-PBE0, with the search for lower states, in our DFT code, 9 runs (145 atoms): 35 to 49 s each on one H100.", "relaxations of the film with the guest taken out, in r²SCAN at the searches' cutoff, in our DFT code, 3 runs (144 atoms): 363 to 457 s each on 4 vCPUs (AMD EPYC 9755).", "single points in r²SCAN, with the search for lower states, in our DFT code (144 atoms): 160 s on 8 vCPUs (AMD EPYC 9755).", "the free atom in r²SCAN, in our DFT code (1 atoms): 26 s on 8 vCPUs (AMD EPYC).", "the free atom in r²SCAN+rVV10, in our DFT code (1 atoms): 35 s on 8 vCPUs (AMD EPYC).", "the free atom in PBEsol, in our DFT code (1 atoms): 19 s on 8 vCPUs (AMD EPYC).", "the free atom in HSE06, in our DFT code (1 atoms): 29 s on 8 vCPUs (AMD EPYC).", "the free atom in DD-PBE0, in our DFT code (1 atoms): 86 s on 8 vCPUs (AMD EPYC 9755).", "the guest's own crystal, relaxed in r²SCAN, in our DFT code (2 atoms): 11 s on 8 vCPUs (AMD EPYC).", "the guest's own crystal, relaxed in r²SCAN+rVV10, in our DFT code (2 atoms): 11 s on 8 vCPUs (AMD EPYC).", "the guest's own crystal, relaxed in PBEsol, in our DFT code (2 atoms): 16 s on 8 vCPUs (AMD EPYC)."]}